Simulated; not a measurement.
{"step": "SiCl2I2* → SiClI2* + Cl*", "face": "PtSi(011)", "about": "Part of a network of reactions for the thermal atomic layer deposition of PtSi on itself. The slab was cut from the crystal at rev-vdW-DF2's lattice (a = 5.657, b = 3.626, c = 5.967 Å), and is 8.2 Å thick, with its lowest 50% of atoms held and Si outermost. In rev-vdW-DF2 it had the lowest surface energy of 37 endings of 9 low-index faces that aren't polar, each in its smallest cell, at chemical potentials midway between those of the film's equilibria with its two neighbouring solids. In rev-vdW-DF2's tests of this slab with Cl, CO and an adatom, a finer k-mesh than the energies' moved an energy of adsorption by up to 0.02 eV (1.4%), and more held layers by 0.11 eV (9.7%), where the percentages are of those energies' mean size.", "method": "Plane-wave PAW DFT in our DFT code. rev-vdW-DF2 made the structures and vibrations, from starts that learned potentials proposed, and r²SCAN+rVV10, optB88-vdW and RPBE are single points on those structures. optB88-vdW is close kin to rev-vdW-DF2, so their agreement shows little, and RPBE has no dispersion, so it binds large fragments too weakly. A star marks what is adsorbed. Each fragment is alone in its cell on a clean face, where a film that grows is crowded and rough. Energies are electronic, with no zero-point energy unless they say so. The slab is Pt48Si48, with its lowest 48 atoms held, in a cell of 1.58 nm² by 27.5 Å, with a dipole correction. Its k-mesh is 2×2 shifted for structures and 2×2 shifted for energies, which are extrapolated from a Gaussian smearing of 0.2 eV. Each energy had a search for lower electronic states. rev-vdW-DF2's also tested for a magnet, and the other methods have spin only where it found one. Wavenumbers are with the slab held still, so by the reduced mass the stretch of a bond to one of its atoms is too low, by up to about half where that atom is much the lighter. Reactants and products are each at their lowest found, and apart, from runs that aren't among those timed here. For a metal complex that any cycle doses, a whole silane, H2, O2, O3 and N2O, that is only among the forms in which it lands from the gas. Free molecules and solids were relaxed in rev-vdW-DF2 too, in cells and meshes of their own, and each method has one cutoff for them and the slab. Atoms count as bonded within 1.22 times the sum of their covalent radii plus 0.1 Å, and hollows of different stacking aren't told apart.", "search": "The learned potential PET-MAD began 36 scans and 80 guesses with the bonds half made, and refined the lowest. Another learned potential climbed from 32 copies of the lowest tops. DFT tried 3 of the lowest paths, and a lower one may exist. Moves between sites and conformers are taken to be faster than the step. One calculator jumped between all these structures, which is the likely cause of any warning on its trajectory's energy.", "known_errors": ["Against 15 barriers of small molecules on Ru, Rh, Ir and NiAl, derived from measurements (three are those of functionals that match molecular beams, one of them RPBE), the mean absolute error was 0.41 eV (46% of the mean size) in rev-vdW-DF2, 0.50 (55%) in r²SCAN+rVV10, 0.35 (39%) in optB88-vdW and 0.16 (18%) in RPBE. On average rev-vdW-DF2 put the 7 from the gas 0.56 eV (77%) too low, the 5 splittings on the surface 0.29 eV (31%) too low and the 3 recombinations 0.28 eV (22%) too high. In rev-vdW-DF2, 29 differences between them of over 0.2 eV (0.87 on average) were 58% off, and 86% had the right sign. So rev-vdW-DF2 missed our pass mark (0.2 eV and 25%, with differences under 50% off and 85% right in sign). RPBE met it. Trends between faces are barely tested. No measured case had a halogen, a precursor or a large ligand, or was on Mo or a silicide.", "A random 162 steps were searched again on PET-MAD alone, about three times as hard and from another seed. In rev-vdW-DF2 its top was over 0.1 eV lower (about 14% of a typical barrier) in 24, and that much higher in 11. Only 10 of the lower ones were converged saddles that lead to the products, and those were at most 0.5 eV lower.", "As a test of the program alone, VASP made r²SCAN+rVV10 single points on the same structures for 1099 steps of smaller fragments without spin. Its barriers differed from our DFT code's by a mean 0.004 eV (0.6% of their mean size), and by at most 0.03."], "outcome": "The top is a saddle that was converged on DFT's forces, with a negative curvature along its mode. DFT relaxations from its two sides gave the structures before and after it. Those could stop at 0.05 eV/Å, so either may be a shelf and no true minimum.", "reaction_energy_eV": {"rev-vdW-DF2": -1.88, "r²SCAN+rVV10": -2.09, "optB88-vdW": -1.74, "RPBE": -1.45, "range": "0.64 eV, 36% of their mean size (0.35 eV without RPBE)", "signs": "agree"}, "in_rev-vdW-DF2": {"apart": {"SiCl2I2*": "no bond to the slab", "Cl*": "Cl to 1 Si", "SiClI2*": "Cl to 1 Si; Si to 1 Pt; I to 1 Si (×2)"}, "along_the_path": {"before": {"eV_against_the_top_on_the_structures_mesh": -0.27, "parting_Si2–Cl3_Å": 2.06, "bonded": "no bond to the slab"}, "top": {"eV_against_the_top_on_the_structures_mesh": 0.0, "parting_Si2–Cl3_Å": 2.25, "bonded": "Cl to 1 Si; I to 1 Si"}, "after": {"eV_against_the_top_on_the_structures_mesh": -2.04, "parting_Si2–Cl3_Å": 5.64, "bonded": "Si to 1 Si; Cl to 1 Si; I to 1 Si (×2)"}}, "at_the_top": {"bonds_to_the_slab_Å": {"Cl3–Si(s)": [2.42], "I4–Si(s)": [2.95]}, "own_bonds_Å": {"Cl1–Si2": 2.07, "Si2–Cl3": 2.25, "Si2–I4": 2.61, "Si2–I5": 2.49}, "bader_charge_e": -0.27, "bader_charges_e": {"Cl1": -0.7, "Si2": 1.61, "Cl3": -0.67, "I4": -0.17, "I5": -0.33}, "work_function_eV": {"clean": 5.07, "with_it": 4.94}, "largest_move_of_a_slab_atom_Å": 0.16, "wavenumbers_cm-1": "65i 19 23 31 36 47 68 73 96 119 131 157 312 341 511", "structure_Å": "Cl1 0.00 0.00 5.25; Si2 0.50 -0.38 3.27; Cl3 -1.25 0.61 2.26; I4 2.67 0.62 2.21; I5 0.29 -2.79 2.68; Si(s) -1.38 0.55 -0.16; Si(s) 4.63 0.99 0.03"}}, "notes": ["SiCl2I2* is taken as it lands from the gas, with no full bond from its Si to the slab. A form with one may be much lower, and may be the one in which it lands on another face.", "Past the top further bonds part, to give SiClI* + Cl* + I*, so the path doesn't end at the equation's products, and any backward rate follows only from detailed balance.", "In RPBE the reactant lies above the free molecule at this structure, so that method's rates here mean little."], "doubts": ["Some of these results are doubtful; see the notes after them."], "notes_on_the_results": {"doubts": ["SiCl2I2* has a pose 0.93 eV lower in rev-vdW-DF2 that counts as broken, though its Si–I distance is only 3.17 Å, so its energy depends on where a bond is taken to end.", "SiClI2* is 0.31 eV higher in rev-vdW-DF2 in the lowest pose found with no bond past the usual limit."]}, "run_times": ["a search for a fragment's poses with the learned potential PET-MAD (101 atoms): 483 s on 16 vCPUs (AMD EPYC).", "a search for a step's saddles with the learned potential PET-MAD (101 atoms): 2,931 s on 16 vCPUs (AMD EPYC).", "rev-vdW-DF2 search for a saddle and its ends in our DFT code, with the learned potential PET-MAD choosing the steps, 2 runs (101 atoms): 1,065 to 4,801 s each on 16 vCPUs (AMD EPYC).", "rev-vdW-DF2 relaxation of a slab in our DFT code (96 atoms): 43 s on 16 vCPUs (AMD EPYC).", "rev-vdW-DF2 single point on a slab in our DFT code, with a search for lower electronic states, 3 runs (96 to 101 atoms): 36 to 480 s each on 16 vCPUs (AMD EPYC, Intel Xeon).", "r²SCAN+rVV10 single point on a slab in our DFT code, with a search for lower electronic states, 2 runs (96 to 101 atoms): 139 to 216 s each on 16 vCPUs (AMD EPYC).", "optB88-vdW single point on a slab in our DFT code, with a search for lower electronic states, 2 runs (96 to 101 atoms): 39 to 53 s each on 16 vCPUs (AMD EPYC).", "RPBE single point on a slab in our DFT code, with a search for lower electronic states, 2 runs (96 to 101 atoms): 25 to 28 s each on 16 vCPUs (AMD EPYC).", "searches for saddles and their ends with a learned potential, and not DFT (101 atoms): 15 s on one shared H100.", "rev-vdW-DF2 relaxation of a held top in our DFT code, with the learned potential PET-MAD choosing the steps (101 atoms): 88 s on 16 vCPUs (AMD EPYC).", "rev-vdW-DF2 force constants of an adsorbate by finite differences in our DFT code (101 atoms): 886 s on 16 vCPUs (Intel Xeon)."]}